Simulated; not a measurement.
{"formula": "VNiRh2", "space_group": "P4/mmm", "property": "optical response and colour of a metal", "method": {"name": "r²SCAN", "program": "dft", "known_error": "In our tests on 21 metals, its reflectance near 633 nm missed the measured one by 4 percentage points in the median, but by 19 to 28 in copper, TiN and AuAl₂, and in an earlier test by 38 in VN."}, "notes": ["The spectrum is that of independent particles, without local fields or spin–orbit coupling. The free electrons' damping isn't calculated, but taken as 0.1 eV. The transitions between bands are smeared by 0.1 eV, and their lifetimes, which would smooth peaks and dips, are left out.", "A reflectance is a flat surface's at normal incidence, and the colour is that of its mirror reflection in daylight. They and ε are means over polarisations. The film is free-standing and has that mean ε, and the sunlight is AM1.5G. The sphere is far smaller than the wavelength, and a value for a range is a mean over photon energy.", "These are the figures of the magnetic order that is given, and can change much with that order. The plasma energy and colour can be far off if the moments are false.", "The lowest plasmon is taken as the first energy at which ε₁ rises through zero with an ε₂ under 2, or under 5 if that zero is sharp. The strongest peak of energy loss can lie far higher. Over 8 eV ε₁ often grazes zero, so the plasmon can be many eV wide, and another zero could have counted. Its energy hasn't been tested against measurement.", "The remaining notes are on the crystal's structure and ground state.", "r²SCAN can give a metal moments that are too large, or that the real one lacks, and can choose the wrong order."], "values": {"unscreened_plasma_energy_of_free_electrons_eV": 4.37, "least_unscreened_plasma_energy_over_polarisations_eV": 3.94, "polarisation_of_plasmon_and_onset": "across c", "lowest_plasmon_eV": 9.49, "interband_onset_eV": null, "reflectance_percent": {"450 nm": 70, "550 nm": 71, "633 nm": 72, "650 nm": 72}, "permittivity_at_633_nm": {"ε1": -13, "ε2": 55}, "interband_ε2": {"0.5 eV": 43, "0.75 eV": 57, "1 eV": 72, "1.25 eV": 73, "1.5 eV": 67, "2 eV": 53, "3 eV": 25, "5 eV": 6.5}, "plasmonic_quality_−ε1/ε2_at_633_nm": 0.24, "colour_CIELAB": {"L*": 88, "a*": 0, "b*": 1, "C*": 1}, "sunlight_absorbed_by_an_opaque_piece_percent": 30, "daylight_through_a_10_nm_film_percent": 8, "width_of_hyperbolic_range_eV": 0.0, "absorption_of_a_small_sphere_in_water_um2_per_um3": {"400 to 700 nm": 6.7, "700 to 1350 nm": 1.9}, "mean_interband_ε2_from_800_to_2500_nm": 64}, "structure": {"cell": {"a": 3.783, "c": 3.55}, "sites": [["V", "1a", 0, 0, 0], ["Ni", "1c", 0.5, 0.5, 0], ["Rh", "2e", 0, 0.5, 0.5]], "relaxed_in": "r²SCAN", "starting_structure": "a calculated one from the Alexandria database"}, "ground_state": {"method": "r²SCAN", "program": "dft", "energy_above_hull_meV_per_atom": 6, "magnetic_order": "ferrimagnetic"}, "notes_on_the_results": {"notes": ["The free electrons' plasma energy is 4.37 eV (4.6 across c and 3.9 along c). The plasmon is given for light polarised across c, where the crystal conducts best. That polarisation's ε₁ first rises through zero at 0.54 eV, but with an ε₂ of 63 that is too damped to count as a plasmon. The lowest zero that is sharp, or has little loss, is the plasmon at 9.49 eV.", "Up to 8 eV, the mean ε₂ of the transitions between bands has a local peak of 73 at 1.2 eV. For light polarised across c, the ε₂ of the transitions between bands is already over 1 at 0.3 eV, the lowest energy that is looked at, so no onset is given. A clear window, in which it stays under 1 just above the plasmon, is looked for only where the plasmon lies under 5 eV.", "The absorption of a small sphere of it in water has no strong, clear peak between 0.5 and 5 eV, but rises to 66 μm² per μm³ by 5 eV. The sphere's plasmon needs ε₁ near −3.5 and a small ε₂.", "From 1.59 eV to 1.69 eV, ε₁ is negative for one polarisation and positive for another, and that is the widest of several such stretches. But to count as hyperbolic it has to be larger in size than ε₂ in both, and no such range is 0.05 eV wide. Within that stretch it comes nearest at 1.65 eV, where ε is 2.9 + 67i across c and −2.7 + 65i along c."]}, "run_times": {"this_property": ["r²SCAN single point with independent-particle optics (4 atoms, 4,056 k-points, 2,028-point k-mesh for the optics, 72 bands, k·p interpolation between the k-points, spin-polarised): 1.8 min on 4 vCPUs (Intel Xeon)."]}}